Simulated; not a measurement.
{"formula": "YPtGa3", "space_group": "I4mm", "property": "orbital make-up of the electronic states", "method": {"name": "r²SCAN, with Löwdin's projections of the states", "program": "our DFT code", "known_error": "In our tests on 61 crystals, our DFT code and VASP agreed within 0.05 eV on a centre and 1 point on a share nine times in ten, but another choice of orbitals often changes a share by 10 to 60% of itself, and typically moves a centre by 0.1 eV, or by 0.3 for an early metal's d and 0.7 for a metal's p."}, "notes": ["Our DFT code projects the states on free atoms' orbitals, made orthogonal by Löwdin's method, and our own script averages over energy, so counts and shares are approximate.", "A shell's centre is the mean energy of the middle 80% of its filled states, over all its element's atoms, and its marks are the means around their 10% and 90% points. Its count includes its share of the bonds, so a formally empty shell has one too.", "Energies are from the Fermi level, and states are counted down to −12 eV, or −17 for Y 4d, Ga 4s and Ga 4p. A shell may have gaps between its marks, so its centre is a mean and needn't be a level. Weight in a distant band can pull a mark far out, and the centre too.", "Densities of states are of both spins, and are converged to about 5%, except beside narrow peaks and in dips. Those at the Fermi level are averaged over about 0.1 eV, so beside a steep edge they take in its tail.", "The rest of the states lies in shells that aren't named, such as most elements' outer s, or in no orbital, as between the atoms. Most metals' empty p shells aren't projected on, so their neighbours' counts and shares take in part of that weight.", "The d shell of Y is wide enough to take in part of the neighbours' states, so its weight in the filled states and at the Fermi level can be too high.", "These states are calculated without spin–orbit coupling, which would split Pt 5d."], "values": {"filled_shells": {"Y 4d": {"electrons_per_atom": 2.0, "centre_eV": -2.47, "lower_mark_eV": -7.0, "upper_mark_eV": -0.3}, "Pt 5d": {"electrons_per_atom": 8.9, "centre_eV": -3.84, "lower_mark_eV": -5.4, "upper_mark_eV": -2.1}, "Ga 4s": {"electrons_per_atom": 1.0, "centre_eV": -6.88, "lower_mark_eV": -10.2, "upper_mark_eV": -2.1}, "Ga 4p": {"electrons_per_atom": 2.2, "centre_eV": -3.64, "lower_mark_eV": -8.3, "upper_mark_eV": -0.7}}, "states_at_the_fermi_level_per_eV_per_atom": 0.38, "mean_states_per_eV_per_atom_in_ranges_from_the_fermi_level": {"−1.5 to 0 eV": 0.44, "−0.3 to 0 eV": 0.41, "0 to 0.3 eV": 0.36, "0 to 1.5 eV": 0.26}, "shares_at_the_fermi_level_percent": {"Ga 4p": 43, "Y 4d": 34, "Pt 5d": 11, "Ga 4s": 7, "the rest": 6}, "states_at_the_fermi_level_per_eV_per_atom_of_its_element": {"Y 4d": 0.64, "Pt 5d": 0.2, "Ga 4s": 0.041, "Ga 4p": 0.27}}, "structure": {"cell": {"a": 4.196, "c": 10.653}, "sites": [["Y", "2a", 0, 0, 0], ["Pt", "2a", 0, 0, 0.3637], ["Ga", "2a", 0, 0, 0.5903], ["Ga", "4b", 0, 0.5, 0.239]], "relaxed_in": "r²SCAN", "starting_structure": "a calculated one from the Alexandria database"}, "ground_state": {"method": "r²SCAN", "program": "our DFT code", "energy_above_hull_meV_per_atom": 13, "magnetic_order": "none"}, "notes_on_the_results": {"notes": ["Within 1.5 eV of the Fermi level the density of states, per eV and atom and averaged over about 0.1 eV, is highest (0.52) at −0.90 eV. Within 1.5 eV of the Fermi level it is lowest (0.21) at +0.80 eV."]}, "run_times": {"this_property": ["Our DFT code, r²SCAN single point with density of states (5 atoms, 9×9×9 k-mesh, 17×17×17 k-mesh for the density of states): 80 s on 4 vCPUs (AMD EPYC)."]}}